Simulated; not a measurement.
{"series": "Light atoms in amorphous Ta₄N₅", "what_changes": "the guest", "about": "These values are gathered from the members' own records, and the series may have further members that aren't given here. A pair of members is compared in the methods that have both. The methods disagree on it if two put it in opposite orders, each by more than any stated margin, and it's otherwise too close to tell if one is within that margin. Signs are counted likewise. A percentage is null where the mean size is within the margin. Agreement between methods doesn't show that they're right.", "quantities": [{"quantity": "the solution energy at a cell's lowest site, from the element's gas (or diamond, or α-boron), in eV", "methods_and_checks": ["Plane-wave PAW DFT in VASP 6.6.1, as means over periodic cells of 100 to 120 atoms that learned potentials quenched. The learned potential PET-MAD-S 1.6 mapped the guest's sites and hops. r²SCAN chose among them, and relaxed the lowest site and the highest saddle. PBEsol and RPBE are single points on those structures, scaled to their own volumes of the host, and may themselves prefer others. No value includes vibrations, and the search can miss a lower site or chain. Between the cells of one glass, the activation energy of diffusion has a standard deviation of about 15%. The solution energy's is 0.06 eV for H in alloys and 0.2 eV in nitrides and carbides (of a typical 0.4 eV), 0.2 to 0.3 eV for N, O and F (about 10%), 0.3 to 0.4 eV for B, C and Cl (35 to 50%), and 0.2, 0.45 and 0.7 eV for He, S and Ar (about 20%). Br's is 0.7 eV, as large as its typical value. A smaller difference between two hosts may be chance. This sort of case hasn't been checked against measurements. For H in metallic glasses, the same calculation mostly gave barriers that were too high, by 30 to 80%, and too low a D."], "members": [{"member": "H", "r²SCAN": -0.35, "PBEsol": -0.52, "RPBE": -0.14}, {"member": "He", "note": "Its record lists doubts.", "r²SCAN": 0.72, "PBEsol": 0.68, "RPBE": 0.88}, {"member": "B", "note": "Its record lists doubts.", "r²SCAN": -0.5, "PBEsol": -0.8, "RPBE": -0.43}, {"member": "C", "note": "Its record lists doubts.", "r²SCAN": -0.68, "PBEsol": -0.48, "RPBE": -0.6}, {"member": "N", "note": "The chain is one on which the added N atom itself travels. Trading places with the host's own N wasn't searched, and may be easier. Its record lists doubts.", "r²SCAN": -1.82, "PBEsol": -1.88, "RPBE": -1.21}, {"member": "O", "note": "Its record lists doubts.", "r²SCAN": -4.55, "PBEsol": -4.37, "RPBE": -3.85}, {"member": "F", "note": "Its record lists doubts.", "r²SCAN": -4.45, "PBEsol": -4.09, "RPBE": -3.64}, {"member": "S", "note": "The mean activation energies are over only 2 of the 3 cells. Its record lists doubts.", "r²SCAN": -1.96, "PBEsol": -2.26, "RPBE": -1.38}, {"member": "Cl", "note": "The mean activation energies are over only 2 of the 3 cells. Its record lists doubts.", "r²SCAN": -1.15, "PBEsol": -1.3, "RPBE": -0.52}, {"member": "Ar", "note": "The mean activation energies are over only 2 of the 3 cells. Its record lists doubts.", "r²SCAN": 2.75, "PBEsol": 2.51, "RPBE": 3.19}, {"member": "Br", "note": "The mean activation energies are over only 2 of the 3 cells. Its record lists doubts.", "PBEsol": -0.6, "RPBE": 0.25}]}, {"quantity": "the activation energy of permeation: the highest saddle on the lowest endless chain, from the element's gas (or diamond, or α-boron), in eV", "methods_and_checks": ["Plane-wave PAW DFT in VASP 6.6.1, as means over periodic cells of 100 to 120 atoms that learned potentials quenched. The learned potential PET-MAD-S 1.6 mapped the guest's sites and hops. r²SCAN chose among them, and relaxed the lowest site and the highest saddle. PBEsol and RPBE are single points on those structures, scaled to their own volumes of the host, and may themselves prefer others. No value includes vibrations, and the search can miss a lower site or chain. Between the cells of one glass, the activation energy of diffusion has a standard deviation of about 15%. The solution energy's is 0.06 eV for H in alloys and 0.2 eV in nitrides and carbides (of a typical 0.4 eV), 0.2 to 0.3 eV for N, O and F (about 10%), 0.3 to 0.4 eV for B, C and Cl (35 to 50%), and 0.2, 0.45 and 0.7 eV for He, S and Ar (about 20%). Br's is 0.7 eV, as large as its typical value. A smaller difference between two hosts may be chance. This sort of case hasn't been checked against measurements. For H in metallic glasses, the same calculation mostly gave barriers that were too high, by 30 to 80%, and too low a D."], "members": [{"member": "H", "r²SCAN": 1.49, "PBEsol": 1.17, "RPBE": 1.53}, {"member": "He", "note": "Its record lists doubts.", "r²SCAN": 3.61, "PBEsol": 3.38, "RPBE": 3.61}, {"member": "B", "note": "Its record lists doubts.", "r²SCAN": 2.52, "PBEsol": 2.07, "RPBE": 2.34}, {"member": "C", "note": "Its record lists doubts.", "r²SCAN": 3.51, "PBEsol": 3.32, "RPBE": 3.29}, {"member": "N", "note": "The chain is one on which the added N atom itself travels. Trading places with the host's own N wasn't searched, and may be easier. Its record lists doubts.", "r²SCAN": 1.99, "PBEsol": 1.69, "RPBE": 2.24}, {"member": "O", "note": "Its record lists doubts.", "r²SCAN": -1.06, "PBEsol": -0.87, "RPBE": -0.62}, {"member": "F", "note": "Its record lists doubts.", "r²SCAN": -1.36, "PBEsol": -1.12, "RPBE": -0.83}, {"member": "S", "note": "The mean activation energies are over only 2 of the 3 cells. Its record lists doubts.", "r²SCAN": 2.66, "PBEsol": 1.99, "RPBE": 2.75}, {"member": "Cl", "note": "The mean activation energies are over only 2 of the 3 cells. Its record lists doubts.", "r²SCAN": 2.94, "PBEsol": 2.56, "RPBE": 3.24}, {"member": "Ar", "note": "The mean activation energies are over only 2 of the 3 cells. Its record lists doubts.", "r²SCAN": 7.95, "PBEsol": 7.56, "RPBE": 8.05}, {"member": "Br", "note": "The mean activation energies are over only 2 of the 3 cells. Its record lists doubts.", "r²SCAN": 4.64, "PBEsol": 3.94, "RPBE": 4.72}], "agreement": {"margin": 0.05, "all methods": {"on_each_member's_sign": {"agree": 11, "disagree": 0}, "on_each_pair's_order": {"agree": 53, "disagree": 1, "too_close_to_tell": 1}}, "PBEsol against r²SCAN": {"on_each_member's_sign": {"agree": 11, "disagree": 0}, "on_each_pair's_order": {"agree": 54, "disagree": 1}, "mean_difference": -0.291, "mean_absolute_difference_as_percent_of_the_mean_size": 12.0, "mean_absolute_difference_in_changes_between_members_as_percent_of_their_mean_size": 11.8}, "RPBE against r²SCAN": {"on_each_member's_sign": {"agree": 11, "disagree": 0}, "on_each_pair's_order": {"agree": 54, "disagree": 0, "too_close_to_tell": 1}, "mean_difference": 0.13, "mean_absolute_difference_as_percent_of_the_mean_size": 6.6, "mean_absolute_difference_in_changes_between_members_as_percent_of_their_mean_size": 9.6}}}, {"quantity": "the activation energy of diffusion: the highest saddle on the lowest endless chain, over the lowest site, in eV", "methods_and_checks": ["Plane-wave PAW DFT in VASP 6.6.1, as means over periodic cells of 100 to 120 atoms that learned potentials quenched. The learned potential PET-MAD-S 1.6 mapped the guest's sites and hops. r²SCAN chose among them, and relaxed the lowest site and the highest saddle. PBEsol and RPBE are single points on those structures, scaled to their own volumes of the host, and may themselves prefer others. No value includes vibrations, and the search can miss a lower site or chain. Between the cells of one glass, the activation energy of diffusion has a standard deviation of about 15%. The solution energy's is 0.06 eV for H in alloys and 0.2 eV in nitrides and carbides (of a typical 0.4 eV), 0.2 to 0.3 eV for N, O and F (about 10%), 0.3 to 0.4 eV for B, C and Cl (35 to 50%), and 0.2, 0.45 and 0.7 eV for He, S and Ar (about 20%). Br's is 0.7 eV, as large as its typical value. A smaller difference between two hosts may be chance. This sort of case hasn't been checked against measurements. For H in metallic glasses, the same calculation mostly gave barriers that were too high, by 30 to 80%, and too low a D."], "members": [{"member": "H", "r²SCAN": 1.84, "PBEsol": 1.69, "RPBE": 1.67}, {"member": "He", "note": "Its record lists doubts.", "r²SCAN": 2.88, "PBEsol": 2.7, "RPBE": 2.74}, {"member": "B", "note": "Its record lists doubts.", "r²SCAN": 3.03, "PBEsol": 2.87, "RPBE": 2.78}, {"member": "C", "note": "Its record lists doubts.", "r²SCAN": 4.18, "PBEsol": 3.8, "RPBE": 3.9}, {"member": "N", "note": "The chain is one on which the added N atom itself travels. Trading places with the host's own N wasn't searched, and may be easier. Its record lists doubts.", "r²SCAN": 3.82, "PBEsol": 3.58, "RPBE": 3.45}, {"member": "O", "note": "Its record lists doubts.", "r²SCAN": 3.49, "PBEsol": 3.5, "RPBE": 3.23}, {"member": "F", "note": "Its record lists doubts.", "r²SCAN": 3.09, "PBEsol": 2.97, "RPBE": 2.82}, {"member": "S", "note": "The mean activation energies are over only 2 of the 3 cells. Its record lists doubts.", "r²SCAN": 4.43, "PBEsol": 3.95, "RPBE": 3.91}, {"member": "Cl", "note": "The mean activation energies are over only 2 of the 3 cells. Its record lists doubts.", "r²SCAN": 4.16, "PBEsol": 3.95, "RPBE": 3.72}, {"member": "Ar", "note": "The mean activation energies are over only 2 of the 3 cells. Its record lists doubts.", "r²SCAN": 5.05, "PBEsol": 4.99, "RPBE": 4.83}, {"member": "Br", "note": "The mean activation energies are over only 2 of the 3 cells. Its record lists doubts.", "r²SCAN": 5.28, "PBEsol": 4.73, "RPBE": 4.72}], "agreement": {"margin": 0.05, "all methods": {"on_each_member's_sign": {"agree": 11, "disagree": 0}, "on_each_pair's_order": {"agree": 49, "disagree": 2, "too_close_to_tell": 4}}, "PBEsol against r²SCAN": {"on_each_member's_sign": {"agree": 11, "disagree": 0}, "on_each_pair's_order": {"agree": 52, "disagree": 1, "too_close_to_tell": 2}, "mean_difference": -0.229, "mean_absolute_difference_as_percent_of_the_mean_size": 6.2, "mean_absolute_difference_in_changes_between_members_as_percent_of_their_mean_size": 16.7}, "RPBE against r²SCAN": {"on_each_member's_sign": {"agree": 11, "disagree": 0}, "on_each_pair's_order": {"agree": 50, "disagree": 1, "too_close_to_tell": 4}, "mean_difference": -0.316, "mean_absolute_difference_as_percent_of_the_mean_size": 8.4, "mean_absolute_difference_in_changes_between_members_as_percent_of_their_mean_size": 13.4}}}]}